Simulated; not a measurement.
{"formula": "HfZr3C2Se2", "space_group": "P3m1", "property": "orbital make-up of the electronic states", "method": {"name": "r²SCAN, with Löwdin's projections of the states", "program": "our DFT code", "known_error": "In our tests on 61 crystals, our DFT code and VASP agreed within 0.05 eV on a centre and 1 point on a share nine times in ten, but another choice of orbitals often changes a share by 10 to 60% of itself, and typically moves a centre by 0.1 eV, or by 0.3 for an early metal's d and 0.7 for a metal's p."}, "notes": ["Our DFT code projects the states on free atoms' orbitals, made orthogonal by Löwdin's method, and our own script averages over energy, so counts and shares are approximate.", "A shell's centre is the mean energy of the middle 80% of its filled states, over all its element's atoms, and its marks are the means around their 10% and 90% points. Its count includes its share of the bonds, so a formally empty shell has one too.", "Energies are from the Fermi level, and states are counted down to −17 eV. A shell may have gaps between its marks, so its centre is a mean and needn't be a level. Weight in a distant band can pull a mark far out, and the centre too.", "Densities of states are of both spins, and are converged to about 5%, except beside narrow peaks and in dips. Those at the Fermi level are averaged over about 0.1 eV, so beside a steep edge they take in its tail.", "The rest of the states lies in shells that aren't named, such as most elements' outer s, or in no orbital, as between the atoms. Most metals' empty p shells aren't projected on, so their neighbours' counts and shares take in part of that weight.", "These states are calculated without spin–orbit coupling, which would split Hf 5d and Se 4p."], "structure": {"cell": {"a": 3.47, "c": 12.533}, "sites": [["Hf", "1a", 0, 0, 0], ["Zr", "1a", 0, 0, 0.3086], ["Zr", "1b", "1/3", "2/3", 0.5003], ["Zr", "1b", "1/3", "2/3", 0.8104], ["C", "1c", "2/3", "1/3", 0.4041], ["C", "1c", "2/3", "1/3", 0.9094], ["Se", "1a", 0, 0, 0.6557], ["Se", "1b", "1/3", "2/3", 0.1521]], "relaxed_in": "r²SCAN", "starting_structure": "a calculated one from the Open Quantum Materials Database"}, "values": {"filled_shells": {"Hf 5d": {"electrons_per_atom": 2.9, "centre_eV": null, "lower_mark_eV": null, "upper_mark_eV": -0.9}, "Zr 4d": {"electrons_per_atom": 2.9, "centre_eV": -3.46, "lower_mark_eV": null, "upper_mark_eV": -0.8}, "C 2p": {"electrons_per_atom": 3.3, "centre_eV": -3.65, "lower_mark_eV": -5.1, "upper_mark_eV": -2.8}, "Se 4p": {"electrons_per_atom": 4.6, "centre_eV": -4.83, "lower_mark_eV": -6.6, "upper_mark_eV": -2.7}}, "states_at_the_fermi_level_per_eV_per_atom": 0.17, "mean_states_per_eV_per_atom_in_ranges_from_the_fermi_level": {"−1.5 to 0 eV": 0.26, "−0.3 to 0 eV": 0.15, "0 to 0.3 eV": 0.23, "0 to 1.5 eV": 0.35}, "shares_at_the_fermi_level_percent": {"Zr 4d": 70, "Hf 5d": 18, "C 2p": 4, "Se 4p": 3, "the rest": 4}, "states_at_the_fermi_level_per_eV_per_atom_of_its_element": {"Hf 5d": 0.25, "Zr 4d": 0.32, "C 2p": 0.028, "Se 4p": 0.023}}, "ground_state": {"method": "r²SCAN", "program": "our DFT code", "energy_above_hull_meV_per_atom": 0, "magnetic_order": "none"}, "notes_on_the_results": {"notes": ["Part of Hf 5d lies far down, among the s bands, which pull its lower mark down to −10.3 eV, and can pull its centre too, which comes out at −4.01 eV, so neither is given as a value.", "Part of Zr 4d lies far down, among the s bands, which pull its lower mark down to −9.0 eV, so that isn't given as a value.", "Within 1.5 eV of the Fermi level the density of states, per eV and atom and averaged over about 0.1 eV, is highest (0.43) at −0.90 eV. It stays above half of that from −1.88 to −0.53 eV, which reaches beyond those 1.5 eV. Within 1.5 eV of the Fermi level it is lowest (0.15) at −0.25 eV."]}, "run_times": {"this_property": ["Our DFT code, r²SCAN single point with density of states (8 atoms, 432 k-points, 2,904-point k-mesh for the density of states): 27 s on 16 vCPUs (AMD EPYC)."]}}